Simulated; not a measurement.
{"formula": "BaPt2Sn", "space_group": "Pmmn", "property": "relaxed structure and formation energy", "method": {"name": "r²SCAN", "program": "our DFT code", "known_error": "On alloys and other crystals with few anions or none in our tests, it missed measured formation enthalpies by 0.05 eV per atom and volumes by 1.5% on average. Its competing phases and elements may have used any of our builds. Put on one zero, their energies agreed within 0.13 meV per atom in nine of ten, but about one magnetic run in fifty ended in another state."}, "notes": ["A learned potential took the relaxation's first steps, and DFT finished it. No distortion of lower symmetry was looked for, except any that an order of spins or orbitals brings, so the crystal may be unstable against one.", "The values with spin–orbit coupling rest on a further run, with no atom moved. All the others leave it out. In our tests on six compounds, our DFT code and VASP differed by 0.01 eV per atom on average in the coupling's effect on the formation energy.", "The hull is built from a list of measured and predicted phases of these elements, in the same method. Most of those were relaxed by a learned potential and then loosely by DFT, which in a few left the potential's cell as it was.", "In our tests the cohesive energies of 22 transition metals missed by 0.4 eV per atom on average, and a compound carries its elements' errors in proportion.", "The states at the Fermi level are averaged over about 0.1 eV.", "The formation energy is relative to bcc Ba, fcc Pt and grey Sn.", "r²SCAN puts grey tin, the reference for Sn, about 0.1 eV per atom too far below white tin, the metal (against the real difference in Mehl et al., arXiv:2010.07168). So a metal's formation energy can be about 0.1 eV too high for each Sn atom, as our fit to measured intermetallics also finds, with a wide scatter. That changes its energy above the hull only where elemental Sn is a competing phase."], "structure": {"origin_choice": 2, "cell": {"a": 4.629, "b": 7.298, "c": 6.143}, "sites": [["Ba", "2a", 0.25, 0.25, 0.1341], ["Pt", "4e", 0.25, 0.0563, 0.6152], ["Sn", "2b", 0.25, 0.75, 0.3661]], "relaxed_in": "r²SCAN", "before_relaxation": {"source": "a guess, made by putting other elements into a known structure and scaling its cell", "space_group": "Pmmn", "origin_choice": 2, "cell": {"a": 4.685, "b": 7.384, "c": 6.157}, "sites": [["Ba", "2a", 0.25, 0.25, 0.1394], ["Pt", "4e", 0.25, 0.0563, 0.6194], ["Sn", "2b", 0.25, 0.75, 0.3676]]}}, "values": {"formation_energy_eV_per_atom": -0.821, "energy_above_hull_meV_per_atom": 46, "cohesive_energy_eV_per_atom": 4.99, "band_gap_eV": 0.0, "states_at_fermi_level_per_eV_per_atom": 0.42, "unenhanced_sommerfeld_coefficient_mJ_per_K2_per_mol_of_atoms": 0.98, "density_g_per_cm3": 10.34, "volume_Å3_per_atom": 25.94, "magnetic_order": "none", "formation_energy_with_spin_orbit_eV_per_atom": -0.779, "band_gap_with_spin_orbit_eV": 0.0, "states_at_fermi_level_with_spin_orbit_per_eV_per_atom": 0.41, "dimensions_of_bonding": 3, "is_polar": false, "nearest_neighbours_Å": {"Pt–Sn": 2.71, "Ba–Pt": 3.28}, "neighbours": {"Ba": "8 Pt (2 at 3.28, 2 at 3.49 and 4 at 3.57 Å) and 6 Sn (4 at 3.85 and 2 at 3.92 Å)", "Pt": "3 Sn at 2.71 Å, 3 Pt at 2.83 Å and 4 Ba (1 at 3.28, 1 at 3.49 and 2 at 3.57 Å)", "Sn": "6 Pt at 2.71 Å and 6 Ba (4 at 3.85 and 2 at 3.92 Å) [distorted icosahedron]"}, "lowest_mixture_of_other_formulas": [{"formula": "BaPt2Sn2", "space_group": "P2_1/m", "share_of_atoms": 0.625, "formation_energy_eV_per_atom": -0.869, "structure_is_from": "OQMD"}, {"formula": "BaPt2", "space_group": "Fd-3m", "share_of_atoms": 0.375, "formation_energy_eV_per_atom": -0.863, "structure_is_from": "the Materials Project"}], "energy_above_that_mixture_meV_per_atom": 46}, "notes_on_the_results": {"notes": ["Another structure of this formula, one from Alexandria in space group Pnma, lies 20 meV per atom below the crystal. That structure has a formation energy of −0.841 eV per atom and 25.1 Å³ per atom, and is listed with 16 atoms in its primitive cell. On its own mesh of k-points, that structure's gap is zero in r²SCAN.", "No lower state came from starting with parallel spins."]}, "run_times": {"relaxation_and_ground_state": ["The learned potential PET-MAD, first guess at the structure, which DFT may not use (8 atoms): 12 s on 4 vCPUs (AMD EPYC).", "Our DFT code, r²SCAN single point, 5 runs (8 atoms): from 11 s (160 k-points, light settings) to 23 s (420 k-points) on 4 vCPUs, summing to 77 s.", "Our DFT code, r²SCAN relaxation, 2 runs (8 atoms): 9 s (420 k-points, 4 steps) and 10 s (200 k-points, 5 steps) on 16 vCPUs.", "Our DFT code, r²SCAN single point with band energies (8 atoms, 224 k-points, bands at 210 k-points): 8 s on 16 vCPUs (AMD EPYC).", "Our DFT code, r²SCAN single point with density of states (8 atoms, 108 k-points, 864-point k-mesh for the density of states): 11 s on 16 vCPUs (Intel Xeon).", "Our DFT code, r²SCAN+SOC single point with density of states (8 atoms, 108 k-points, 864-point k-mesh for the density of states): 25 s on 16 vCPUs (AMD EPYC).", "Together these used 23 vCPU-minutes."]}}